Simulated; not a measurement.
{"formula": "FeBO3", "space_group": "R-3c", "property": "relaxed structure and ground state", "method": {"name": "BLYP", "program": "dft", "in_general": "The crystal is relaxed with density functional theory in a plane-wave PAW code, using BLYP, a GGA functional, with spin. DFT starts from a learned potential's guess (PET-MAD or PET-OMat) where that lies near the starting structure, and from the starting structure too where the guess goes far. A few collinear magnetic orders are tried wherever a moment survives, and the relaxation keeps the starting symmetry unless such an order lowers it. All this is at 0 K, for perfectly ordered crystals, without zero-point energy, spin–orbit coupling, a Hubbard U or long-range dispersion forces."}, "structure": {"cell": {"a": 4.695, "c": 14.853}, "sites": [["Fe", "6b", 0, 0, 0], ["B", "6a", 0, 0, 0.25], ["O", "18e", 0.2956, 0, 0.25]], "relaxed_in": "BLYP", "starting_structure": "a measured one from the Crystallography Open Database", "before_relaxation": {"space_group": "R-3c", "cell": {"a": 4.626, "c": 14.493}, "sites": [["Fe", "6b", 0, 0, 0], ["B", "6a", 0, 0, 0.25], ["O", "18e", 0.2981, 0, 0.25]]}}, "values": {"volume_Å3_per_atom": 9.45, "density_g_per_cm3": 4.03, "formation_energy_eV_per_atom": -1.892, "band_gap_eV": 0.74, "least_direct_gap_eV": 0.74, "magnetic_order": "antiferromagnetic", "net_spin_moment_μB_per_formula_unit": 0.0, "largest_atomic_spin_moment_μB": 3.72}, "measured": ["Measured at an unlisted temperature: a = 4.626 Å and c = 14.493 Å (Diehl, Solid State Communications, 1975; COD 1511131). The relaxed volume is 5.6% larger. In the measured cell, the relaxed fractional coordinates put every atom within 0.02 Å of its measured place."], "notes_on_the_results": {"notes": ["Relaxed FeBO₃: space group R-3c, 10 atoms in the primitive cell, 9.45 Å³ per atom, 4.03 g/cm³", "Neighbours: Fe has 6 O at 2.07 Å [FeO₆ octahedron]. B has 3 O at 1.39 Å. O has 1 B at 1.39 Å and 2 Fe at 2.07 Å. The shortest Fe–Fe distance is 3.67 Å.", "Formation energy: −1.892 eV per atom, from ferromagnetic bcc Fe (space group Im-3m), α-rhombohedral B (space group R-3m) and O₂ molecules.", "Magnetism: antiferromagnetic, with no net moment. Spins are opposed in all of the Fe–Fe pairs at 3.67 Å and in none at 4.70 Å. The spins form alternating (001) layers, 2.5 Å apart. The moments within atomic spheres, whose radii are about 0.4 of each atom's shortest bond and so grow with it, are Fe ±3.72 μB.", "This is the lowest state found from seven collinear starts. On the structure relaxed from parallel spins, rougher runs with fewer k-points give the states these energies in meV per Fe, by the share of Fe–Fe pairs that are opposed: this order (all at 3.69 Å and none at 4.73 Å), −236; 2/3 at 3.69 Å and 2/3 at 4.73 Å, −167; half at 3.69 Å and 2/3 at 4.73 Å, −151; half at 3.69 Å and none at 4.73 Å, −136; parallel, 0. With each relaxed and with the full k-points, this state lies 245 meV per Fe below parallel spins. The list leaves out further states, from −117 up. In the list, the state at 0 is a metal.", "Band gap (BLYP): 0.74 eV, direct, at the zone-boundary point k = (0.5, 0, 0.5). Here k is in the reciprocal axes of the conventional cell."]}, "run_times": {"this_calculation": ["BLYP single point, 10 runs: from 5 s (10 atoms, 100 k-points, spin-polarised) to 21 s (10 atoms, 11×11×11 k-mesh, spin-polarised) on 4 vCPUs, summing to 1.8 min.", "BLYP relaxation, 2 runs (10 atoms, spin-polarised, 6 steps): 6 s (448 k-points) and 9 s (200 k-points) on 16 vCPUs (AMD EPYC).", "BLYP single point with band energies (10 atoms, 448 k-points, bands at 271 k-points, spin-polarised): 10 s on 16 vCPUs (AMD EPYC).", "BLYP single point with band energies (10 atoms, 448 k-points, bands at 9 k-points, spin-polarised): 9 s on 4 vCPUs (Intel Xeon).", "Together these used 15 vCPU-minutes."]}}